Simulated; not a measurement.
{"formula": "RbTlMnBr6", "space_group": "P-31c", "property": "magnetic ground state among collinear orders", "method": {"name": "r²SCAN+U+rVV10 (U = 1.7 eV on Mn)", "program": "dft", "known_error": "On oxides and halides with a U in our tests, it told rightly whether a magnet has a net moment or is an antiferromagnet in 158 of 184, missed measured ordered moments by 0.3 μB on average, and gave an order to 10 of 11 that really have none. Its competing phases and elements may have used any of our builds. Put on one zero, their energies agreed within 0.13 meV per atom in nine of ten, but about one magnetic run in fifty ended in another state."}, "notes": ["The moments are spins alone, and a site's is that within a sphere whose radius is about 0.4 of its atom's shortest bond.", "The values with spin–orbit coupling rest on a further run, with no atom moved and the spins started along c. All the others leave it out.", "In our tests on five chlorides and bromides, the gap in r²SCAN with a U was up to 1.5 eV too narrow."], "caution": "Some of these results are doubtful; see the notes after them.", "structure": {"cell": {"a": 7.985, "c": 11.379}, "sites": [["Rb", "2b", 0, 0, 0], ["Tl", "2c", "1/3", "2/3", 0.25], ["Mn", "2d", "2/3", "1/3", 0.25], ["Br", "12i", 0.0775, 0.4146, 0.6246]], "relaxed_in": "r²SCAN+U+rVV10 (U = 1.7 eV on Mn)", "starting_structure": "a calculated one from the Alexandria database"}, "values": {"magnetic_order": "ferromagnetic", "kind_of_order_is_decided_in_this_method": true, "net_moment_μB_per_formula_unit": 3.0, "magnetisation_T": 0.11, "site_moments_μB": {"Mn": 3.58, "Br": -0.1}, "with_spin_orbit": {"sizes_of_spin_moments_μB": {"Mn": 3.59}, "net_spin_moment_μB_per_formula_unit": 3.04}, "without_it_on_the_same_k_points": {"sizes_of_spin_moments_μB": {"Mn": 3.58}, "net_spin_moment_μB_per_formula_unit": 3.0}, "list_of_orders": [{"order": "parallel spins", "energy_meV_per_magnetic_atom": 0}, {"order": "spins opposed in 1/3 of the Mn–Mn pairs at 7.32 Å", "energy_meV_per_magnetic_atom": 7.1}, {"order": "spins opposed in half of the Mn–Mn pairs at 7.32 Å", "energy_meV_per_magnetic_atom": 10.6}, {"order": "spins opposed in 2/3 of the Mn–Mn pairs at 7.32 Å", "energy_meV_per_magnetic_atom": 14.2}, {"order": "spins opposed in all of the Mn–Mn pairs at 7.32 Å", "energy_meV_per_magnetic_atom": 22}]}, "ground_state": {"method": "r²SCAN+U+rVV10", "program": "dft", "energy_above_hull_meV_per_atom": 186}, "notes_on_the_results": {"notes": ["By their coarse meshes of k-points, the list's energies can be several meV off.", "This is the lowest state found from eight collinear starts. The list's distances and energies, per Mn, are from rougher runs with fewer k-points, on the structure relaxed from parallel spins. With the two compared states relaxed and with the full k-points, the best other state lies 6.8 meV per Mn higher."]}}